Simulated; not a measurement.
{"formula": "La2ScAu2", "space_group": "P4/mbm", "property": "magnetic ground state among collinear orders", "method": {"name": "r²SCAN", "program": "dft", "known_error": "On metals with no moment on V to Ni or in an f shell in our tests, it told rightly whether a magnet has a net moment or is an antiferromagnet in 4 of 7, gave moments to 7 of 18 that have no magnetic order, and made weak magnets' moments several times too large. Its competing phases and elements may have used any of our builds. Put on one zero, their energies agreed within 0.13 meV per atom in nine of ten, but about one magnetic run in fifty ended in another state."}, "notes": ["The moments are spins alone, and a site's is that within a sphere whose radius is about 0.4 of its atom's shortest bond.", "The values with spin–orbit coupling rest on a further run, with no atom moved and the spins started along c. All the others leave it out.", "This is the lowest state found from seven collinear starts."], "caution": "Some of these results are doubtful; see the notes after them.", "structure": {"cell": {"a": 8.193, "c": 4.021}, "sites": [["La", "4g", 0.1704, 0.6704, 0], ["Sc", "2b", 0, 0, 0.5], ["Au", "4h", 0.3675, 0.8675, 0.5]], "relaxed_in": "r²SCAN", "starting_structure": "a calculated one from the Alexandria database"}, "values": {"magnetic_order": "ferromagnetic", "kind_of_order_is_decided_in_this_method": false, "net_moment_μB_per_formula_unit": 0.16, "magnetisation_T": 0.014, "site_moments_μB": {"Sc": 0.06}, "spin_polarisation_at_fermi_level_percent": -3, "with_spin_orbit": {"net_spin_moment_μB_per_formula_unit": 0.24}, "without_it_on_the_same_k_points": {"net_spin_moment_μB_per_formula_unit": 0.24}}, "ground_state": {"method": "r²SCAN", "program": "dft", "energy_above_hull_meV_per_atom": 89}, "notes_on_the_results": {"notes": ["Its moments are too faint for the states to be ranked, so the kind of order isn't decided.", "The polarisation is averaged over about 0.1 eV, and is negative since it favours the minority spin.", "DFT often gives a metal weak moments that the real one lacks, so this one's may not be real.", "Its states at the Fermi level have no value with spin–orbit coupling, since the ground state and the further runs with it and without it don't all have the same net moment, which may or may not be the coupling's doing."]}}